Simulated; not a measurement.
{"material": "amorphous SiO₂/largely crystalline HfO₂ with an oxide layer of 50% Dy and 50% La, at 3.6×10¹⁴ cations/cm²", "family": "thinner and thicker dipole layers between amorphous silica and largely crystalline hafnia", "design": {"dopant": "La", "codopant": "Dy", "share": 50, "cations": 4}, "added_cations_1e14_per_cm2": {"Dy": 1.81, "La": 1.81}, "method": "Learned potentials made this structure. NEP89 quenched the two films, and PET-MAD relaxed them, and then, with every mass set to 25 u, melted the middle of the stack at 5000 K, held it at 3200 K for 4.5 ps, cooled it to 1400 K in 9 ps and then to 100 K, and relaxed it. r²SCAN in our DFT code at 500 eV (PAW, Γ point, dipole correction) then relaxed it for up to 12 steps, towards 0.12 eV/Å. Atoms tagged 0 stayed where the potentials put them, and those tagged 2 moved as one body. The undoped stacks' and crystalline oxides' values were calculated beforehand in our DFT code, with the same PAW files. A threshold shift is the vacuum step of a blank, which is the same stack with a layer of HfO₂, less this stack's. The learned potential is poor for open 4f shells, so it melted Y in place of Dy, and only the DFT relaxation tells the two apart. There Dy is trivalent, with its 4f electrons held in the core, so their levels are left out of the gap. The blank's layer has as many cations as this one. What HSE06 adds to the blank is taken from a blank with eight. No cell was tested for whether bonds still join the silica to the hafnia.", "check_against_measurements": "At this dose the method failed its check. With La, Al and Y, mean shifts from the blank were 0.165 V off, where predicting no shift gives 0.166, though the three came out in the measured order. From the stack with no layer, which wasn't the check's zero, they were 0.05 V off. The measured values were interpolated or scaled from other doses, and the other elements and quantities are unchecked at this one. Measured with Dy alone, in other stacks: about −0.25 V from a 1 nm cap, of which an unknown share reached the interface (Van Elshocht et al., Journal of Vacuum Science and Technology B 27, 209, 2009). Measured with La alone, in other stacks: −55 mV for each 10¹⁴/cm² (Suarez-Segovia et al., IEEE Electron Device Letters), and −0.35 V from a cap of unknown dose (Sato et al., VLSI Symposium 2008).", "limits": "There is no silicon channel, gate metal or fixed charge, and the layer was put at the interface by hand. The potentials have no explicit long-range electrostatics. PET-MAD's energies favour large dipoles more than r²SCAN's do, so it probably exaggerates differences between layers. The slab's free faces can set its gap. The melt's height is fixed by an assumed volume for each oxide, which the added thickness mostly repeats.", "note": "This is one small glass. Its step scatters from glass to glass by 0.6 to 1.2 V, depending on the layer, so only the mean of many is a prediction. A state's shares are as our DFT code divides it among the atoms, and another division would give other shares.", "caution": "Some of these results are doubtful; see the notes after them.", "zero_of_the_shifts": "The blank only adds HfO₂ to HfO₂, which should shift nothing, yet its vacuum step lies 0.21 ± 0.05 V from that of the stack with no layer, for an unknown cause. So the zero of these shifts is unsure by about that much, and those from the blank were mostly more negative than the measured ones.", "threshold_shift_of_all_cells_V": {"mean": -0.312, "standard_error": 0.072, "cells": 128, "mean_from_the_stack_with_no_layer": -0.099}, "r2SCAN": {"vacuum_step_hafnia_less_silica_eV": -1.687, "slab_gap_eV": 3.9, "highest_filled_state_shares": {"Si": 0.04, "O": 0.95, "Hf": 0.0, "Dy": 0.0, "La": 0.01}, "lowest_empty_state_shares": {"Si": 0.0, "O": 0.4, "Hf": 0.6, "Dy": 0.0, "La": 0.0}, "threshold_shift_V": -0.176, "largest_force_left_eV_per_angstrom": 0.081, "dopants": {"Dy": {"effective_coordination_number": 5.61, "oxygen_bond_angstrom": 2.309, "share_of_its_oxygens_on_Si": 0.33, "share_of_its_oxygens_on_Hf": 0.75}, "La": {"effective_coordination_number": 5.14, "oxygen_bond_angstrom": 2.388, "share_of_its_oxygens_on_Si": 0.8, "share_of_its_oxygens_on_Hf": 0.2}}, "Si_O_Si_bridges": 42, "oxygens_on_one_Si": 12, "O_O_bonds": 0}, "structure_from_the_learned_potentials": {"cell_angstrom": [10.5, 10.5, 28.0], "elements": "Si O Si O O O O O O Si O O O O Si Si O Si O Si O O O O Si O Si Si O O Si O O Si Si Si O O O Si O Si O O O Si Si Si Si O O O O O O O O O O O Si Si O O Si O O Si O O O O Hf O O O O O O O O O O O Hf Hf Hf O Hf O O O O O Hf Hf O O Hf O Hf O O O Hf O O O O Hf Hf O O Hf O O O O Hf Hf O O Hf Hf O O Hf O O Hf O O O Hf Hf O O O Hf O Hf O Hf O O Dy O La O O Dy O O La", "tags": "1110101011001010111000011000011000001001101011011110011011100010000111001111212221121112122211122121222212112221222121112112111221111221122122221111111111", "positions_angstrom": [[4.559, 10.285, 13.02], [10.376, 0.847, 10.323], [2.402, 8.782, 11.67], [9.895, 1.526, 6.29], [6.995, 2.655, 13.735], [2.95, 8.216, 5.568], [1.348, 9.845, 12.27], [3.954, 6.67, 8.992], [8.281, 1.696, 11.654], [0.245, 9.577, 13.466], [7.539, 0.433, 5.521], [5.524, 9.154, 5.493], [1.666, 7.309, 11.744], [8.316, 4.594, 7.933], [9.116, 0.41, 11.218], [4.426, 3.384, 8.816], [3.093, 3.528, 12.611], [7.163, 4.989, 9.051], [1.947, 2.272, 10.641], [0.412, 2.685, 6.833], [1.203, 8.597, 7.479], [1.874, 0.763, 8.457], [1.94, 2.366, 6.416], [7.075, 6.511, 9.515], [8.496, 5.171, 11.605], [10.326, 4.081, 6.268], [7.068, 9.426, 5.963], [8.041, 10.284, 8.562], [0.317, 2.795, 8.462], [5.358, 8.666, 10.151], [2.596, 4.21, 14.007], [9.375, 7.399, 7.513], [2.1, 6.208, 7.062], [9.219, 7.242, 5.896], [4.06, 9.236, 6.222], [2.875, 1.327, 7.267], [1.413, 5.365, 13.938], [3.12, 4.274, 8.487], [8.546, 5.795, 5.571], [8.402, 2.572, 13.001], [6.026, 9.827, 12.664], [1.636, 7.568, 6.289], [7.82, 6.265, 12.589], [5.764, 4.244, 8.462], [7.745, 4.303, 10.472], [3.349, 2.396, 11.463], [8.265, 1.59, 6.398], [4.142, 8.287, 9.249], [0.612, 6.764, 10.603], [4.443, 2.953, 10.395], [8.022, 10.137, 10.19], [0.289, 7.352, 5.363], [3.415, 0.221, 6.223], [9.93, 5.886, 11.223], [2.855, 8.914, 10.127], [9.588, 9.929, 8.227], [9.676, 1.966, 13.762], [3.847, 0.964, 12.083], [9.39, 9.866, 12.473], [7.849, 1.303, 7.977], [10.303, 8.498, 8.276], [2.657, 5.803, 8.537], [1.426, 5.879, 9.563], [7.112, 9.356, 7.595], [8.732, 4.411, 6.389], [4.313, 8.902, 7.773], [8.168, 8.371, 5.361], [0.986, 1.685, 9.481], [0.557, 10.496, 14.774], [10.448, 8.051, 9.841], [4.19, 2.051, 7.913], [7.878, 3.098, 5.897], [0.725, 9.898, 16.936], [2.101, 3.01, 14.973], [0.559, 5.862, 18.951], [4.523, 0.378, 14.556], [0.678, 4.218, 22.638], [5.62, 3.254, 16.269], [4.179, 4.218, 22.638], [0.679, 9.467, 22.638], [9.431, 1.809, 20.628], [3.947, 0.672, 18.977], [0.694, 0.528, 18.98], [7.679, 9.466, 22.637], [0.304, 2.204, 15.283], [3.999, 10.006, 17.242], [6.048, 1.608, 15.14], [4.18, 9.467, 22.638], [2.336, 7.051, 18.482], [5.93, 9.784, 20.818], [5.928, 1.811, 20.629], [9.43, 9.784, 20.817], [7.466, 8.339, 18.652], [3.893, 8.446, 18.565], [9.612, 4.673, 17.877], [2.428, 8.316, 22.209], [4.176, 7.027, 22.576], [3.813, 5.084, 14.689], [9.43, 3.067, 22.21], [8.148, 5.794, 18.922], [4.18, 5.652, 21.108], [7.682, 4.218, 22.639], [7.682, 7.025, 22.578], [4.181, 1.777, 22.585], [9.333, 7.55, 18.477], [2.429, 4.536, 20.82], [7.572, 0.454, 15.505], [3.576, 8.852, 12.857], [9.43, 4.531, 20.816], [5.93, 3.067, 22.211], [9.43, 8.316, 22.209], [5.789, 6.02, 16.954], [0.68, 7.025, 22.582], [4.181, 0.405, 21.112], [2.424, 7.062, 20.624], [4.13, 5.907, 18.967], [0.68, 1.776, 22.584], [0.347, 8.047, 14.08], [5.681, 7.333, 18.414], [7.353, 9.919, 17.185], [2.431, 1.814, 20.63], [10.02, 1.136, 16.765], [9.476, 1.705, 18.577], [2.43, 3.069, 22.213], [7.711, 0.632, 18.852], [0.806, 8.396, 18.364], [4.312, 4.805, 16.72], [5.931, 4.534, 20.82], [5.93, 7.06, 20.626], [2.338, 2.058, 18.568], [2.627, 6.139, 16.716], [9.518, 6.414, 16.773], [0.516, 3.148, 18.413], [7.681, 0.402, 21.111], [0.679, 5.654, 21.108], [5.638, 0.797, 17.095], [9.28, 9.161, 17.064], [7.68, 1.775, 22.58], [0.681, 0.404, 21.111], [9.917, 3.938, 15.9], [7.682, 5.651, 21.109], [9.433, 7.06, 20.626], [5.93, 8.317, 22.208], [2.431, 9.788, 20.821], [2.464, 8.865, 16.266], [2.503, 7.211, 14.756], [8.994, 4.073, 12.717], [9.642, 5.889, 14.475], [3.786, 3.356, 18.139], [5.681, 8.794, 16.857], [5.964, 2.459, 18.427], [2.308, 0.857, 16.947], [8.202, 3.205, 18.188], [7.04, 8.149, 11.351]]}, "structure_after_r2SCAN": {"cell_angstrom": [10.5, 10.5, 28.0], "elements": "Si O Si O O O O O O Si O O O O Si Si O Si O Si O O O O Si O Si Si O O Si O O Si Si Si O O O Si O Si O O O Si Si Si Si O O O O O O O O O O O Si Si O O Si O O Si O O O O Hf O O O O O O O O O O O Hf Hf Hf O Hf O O O O O Hf Hf O O Hf O Hf O O O Hf O O O O Hf Hf O O Hf O O O O Hf Hf O O Hf Hf O O Hf O O Hf O O O Hf Hf O O O Hf O Hf O Hf O O Dy O La O O Dy O O La", "tags": "1110101011001010111000011000011000001001101011011110011011100010000111001111212221121112122211122121222212112221222121112112111221111221122122221111111111", "positions_angstrom": [[4.398, 10.192, 12.983], [10.322, 0.842, 10.296], [2.322, 8.71, 11.567], [9.895, 1.526, 6.29], [7.051, 2.602, 13.753], [2.95, 8.216, 5.568], [1.25, 9.759, 12.14], [3.954, 6.67, 8.992], [8.197, 1.654, 11.619], [0.142, 9.473, 13.325], [7.539, 0.433, 5.521], [5.524, 9.154, 5.493], [1.645, 7.222, 11.692], [8.316, 4.594, 7.933], [9.057, 0.395, 11.171], [4.426, 3.384, 8.816], [3.063, 3.423, 12.561], [7.155, 4.964, 9.039], [1.907, 2.242, 10.618], [0.412, 2.685, 6.833], [1.203, 8.597, 7.479], [1.874, 0.763, 8.457], [1.94, 2.366, 6.416], [7.112, 6.472, 9.579], [8.412, 5.13, 11.51], [10.326, 4.081, 6.268], [7.068, 9.426, 5.963], [8.041, 10.284, 8.562], [0.317, 2.795, 8.462], [5.308, 8.682, 10.179], [2.509, 4.186, 13.87], [9.375, 7.399, 7.513], [2.1, 6.208, 7.062], [9.219, 7.242, 5.896], [4.06, 9.236, 6.222], [2.875, 1.327, 7.267], [1.289, 5.264, 13.71], [3.12, 4.274, 8.487], [8.546, 5.795, 5.571], [8.427, 2.522, 12.961], [5.923, 9.852, 12.753], [1.636, 7.568, 6.289], [7.728, 6.206, 12.514], [5.764, 4.244, 8.462], [7.688, 4.204, 10.415], [3.315, 2.326, 11.402], [8.265, 1.59, 6.398], [4.127, 8.284, 9.235], [0.561, 6.703, 10.562], [4.434, 2.908, 10.379], [7.969, 10.11, 10.168], [0.289, 7.352, 5.363], [3.415, 0.221, 6.223], [9.855, 5.851, 11.16], [2.796, 8.876, 10.047], [9.588, 9.929, 8.227], [9.788, 1.942, 13.597], [3.772, 0.883, 12.021], [9.287, 9.796, 12.383], [7.849, 1.303, 7.977], [10.303, 8.498, 8.276], [2.657, 5.803, 8.537], [1.395, 5.835, 9.528], [7.112, 9.356, 7.595], [8.732, 4.411, 6.389], [4.313, 8.902, 7.773], [8.168, 8.371, 5.361], [0.951, 1.664, 9.462], [0.47, 10.385, 14.609], [10.45, 8.032, 9.832], [4.19, 2.051, 7.913], [7.878, 3.098, 5.897], [0.462, 9.742, 16.726], [2.117, 3.081, 14.989], [0.324, 5.676, 18.671], [4.233, 0.22, 14.538], [0.424, 4.019, 22.335], [5.375, 3.105, 16.014], [3.925, 4.02, 22.335], [0.424, 9.269, 22.335], [9.176, 1.61, 20.326], [3.669, 0.482, 18.645], [0.446, 0.334, 18.681], [7.425, 9.268, 22.334], [0.346, 2.073, 15.203], [3.778, 9.892, 16.887], [5.897, 1.457, 14.916], [3.926, 9.268, 22.335], [2.1, 6.936, 18.182], [5.676, 9.586, 20.515], [5.673, 1.612, 20.326], [9.176, 9.585, 20.514], [7.202, 8.178, 18.381], [3.662, 8.304, 18.255], [9.4, 4.496, 17.629], [2.174, 8.118, 21.906], [3.922, 6.828, 22.273], [3.708, 5.149, 14.447], [9.176, 2.868, 21.908], [7.88, 5.617, 18.657], [3.926, 5.453, 20.805], [7.427, 4.019, 22.336], [7.428, 6.827, 22.276], [3.926, 1.578, 22.282], [9.065, 7.382, 18.224], [2.175, 4.337, 20.517], [7.37, 0.241, 15.238], [3.482, 8.766, 12.761], [9.176, 4.332, 20.513], [5.676, 2.868, 21.908], [9.176, 8.117, 21.906], [5.545, 5.874, 16.681], [0.425, 6.826, 22.279], [3.927, 0.206, 20.81], [2.169, 6.864, 20.321], [3.875, 5.745, 18.662], [0.426, 1.578, 22.281], [0.21, 7.942, 13.902], [5.421, 7.184, 18.127], [7.115, 9.746, 16.919], [2.177, 1.616, 20.327], [9.751, 0.978, 16.476], [9.226, 1.53, 18.278], [2.175, 2.87, 21.91], [7.486, 0.456, 18.587], [0.529, 8.214, 18.132], [4.067, 4.654, 16.484], [5.676, 4.336, 20.517], [5.676, 6.861, 20.323], [2.13, 1.921, 18.292], [2.359, 5.983, 16.448], [9.249, 6.247, 16.552], [0.296, 2.95, 18.149], [7.426, 0.203, 20.808], [0.425, 5.455, 20.805], [5.477, 0.667, 16.855], [9.04, 8.986, 16.8], [7.425, 1.577, 22.277], [0.427, 0.205, 20.808], [9.837, 3.79, 15.715], [7.428, 5.452, 20.806], [9.178, 6.861, 20.323], [5.675, 8.118, 21.905], [2.176, 9.589, 20.518], [2.221, 8.715, 16.073], [2.367, 7.103, 14.504], [8.936, 4.035, 12.618], [9.523, 5.778, 14.32], [3.596, 3.194, 17.932], [5.432, 8.649, 16.55], [5.767, 2.337, 18.162], [1.996, 0.813, 16.611], [7.966, 3.035, 17.902], [6.979, 8.152, 11.398]]}, "notes_on_the_results": {"known_limit": "Where our DFT code holds a lanthanide's 4f shell in the core, it uses pslibrary's PAW files with an added f projector. That projector was set by agreement with VASP, so a repeat in VASP isn't wholly independent. "}, "run_times": ["melt and quench of 2 cells with the learned potential PET-MAD, 64 runs (154 atoms): 1,974 to 5,751 s each on 4 vCPUs (AMD EPYC, Intel Xeon).", "r²SCAN relaxation in our DFT code, 128 runs (154 atoms): 101 to 719 s each on 16 vCPUs (AMD EPYC, Intel Xeon).", "HSE06 single point in our DFT code, 4 runs (154 atoms): 476 to 935 s each on 16 vCPUs (AMD EPYC, Intel Xeon)."]}